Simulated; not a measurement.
{"formula": "Rh4Sb3As", "space_group": "Pm", "property": "Mössbauer parameters", "of": {"nucleus": "121Sb"}, "method": {"name": "r²SCAN", "program": "dft", "known_error": "In our tests its isomer shifts missed 16 measured ones by 0.5 mm/s on average, and its quadrupole couplings missed 83 measured ones of various elements, three of them Sb's, by 10% in the median."}, "notes": ["The parameters are for atoms at rest. Velocities are for the γ ray of 37.13 keV. The coupling is eQVzz, for the ground level's tabulated quadrupole moment Q of −543 mb (Stone, IAEA, INDC(NDS)-0833, 2021). A site's number counts its element's sites in the structure's order.", "The isomer shift is against InSb, from the density at the nucleus by a straight line that is fitted to the measured shifts of 16 sites. In our tests that line put InSb itself at +0.47 mm/s, and not at zero. How well it ranks similar crystals hasn't been tested.", "Spin–orbit coupling is left out, which can move the gradients at and beside Sb. In our tests it moved some heavy elements' by next to nothing, and Bi's in Bi₂Se₃ by over half.", "Where the asymmetry is near 1, the signs and Vzz's axis say little."], "values": {"sites": {"Sb1": {"isomer_shift_mm_per_s": 1.01, "quadrupole_coupling_mm_per_s": -5.31, "Vzz_1e21_V_per_m2": 12.1, "asymmetry": 0.82, "Vzz_axis": "at 88° to its shortest bond (to Rh)"}, "Sb2": {"isomer_shift_mm_per_s": 1.04, "quadrupole_coupling_mm_per_s": 5.32, "Vzz_1e21_V_per_m2": -12.1, "asymmetry": 0.83, "Vzz_axis": "towards a neighbouring Rh"}, "Sb3": {"isomer_shift_mm_per_s": 0.85, "quadrupole_coupling_mm_per_s": -7.27, "Vzz_1e21_V_per_m2": 16.6, "asymmetry": 0.72, "Vzz_axis": "at 82° to its shortest bond (to Rh)"}}, "mean_isomer_shift_mm_per_s": 0.97}, "structure": {"cell": {"a": 5.928, "b": 3.809, "c": 6.346, "beta": 90.3}, "sites": [["Rh", "1a", 0, 0, 0], ["Rh", "1a", 0.4801, 0, 0.0979], ["Rh", "1b", 0.0003, 0.5, 0.5956], ["Rh", "1b", 0.4896, 0.5, 0.4739], ["Sb", "1a", 0.3004, 0, 0.7017], ["Sb", "1a", 0.7996, 0, 0.3786], ["Sb", "1b", 0.6977, 0.5, 0.8864], ["As", "1b", 0.1968, 0.5, 0.2038]], "relaxed_in": "r²SCAN", "starting_structure": "a calculated one from the Open Quantum Materials Database"}, "ground_state": {"method": "r²SCAN", "program": "dft", "energy_above_hull_meV_per_atom": 27, "magnetic_order": "none"}, "notes_on_the_results": {"notes": ["By Löwdin's projections, Sb1's valence shell holds 1.58 s and 3.22 p electrons, of which the p orbital along the axis of Vzz holds 1.02 electrons, and the two across it 1.10 each on average; Sb2's valence shell holds 1.58 s and 3.20 p electrons, of which the p orbital along the axis of Vzz holds 1.13 electrons, and the two across it 1.04 each on average; Sb3's valence shell holds 1.60 s and 3.22 p electrons, of which the p orbital along the axis of Vzz holds 1.01 electrons, and the two across it 1.11 each on average. These counts move charge from anions to cations, so they compare only between sites with like neighbours, and to about 0.03 electron. In our tests an imbalance of under 0.2 electron followed the gradient poorly. In a few test crystals an s electron was worth about −19 mm/s of shift, and a p electron +1."]}, "run_times": {"this_property": ["r²SCAN single point with electric field gradients, 2 runs (8 atoms): 30 s (1,260 k-points) and 71 s (2,700 k-points) on 16 vCPUs (AMD EPYC).", "r²SCAN single point (8 atoms, 600 k-points): 26 s on 16 vCPUs (AMD EPYC).", "Together these used 34 vCPU-minutes."]}}